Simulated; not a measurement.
{"formula": "La2Ti2SiO9", "space_group": "C2/m", "property": "point defect", "of": {"defect": "Nb on Ti's site", "site": ["Ti", "4i", 0.4187, 0, 0.5523]}, "method": {"name": "HSE06 supercell at one k-point, with the atoms held where r²SCAN left them after a search in PBEsol, and corrected for its size", "program": "VASP 6.6.1, with our DFT code for the band gap and the permittivities, and pydefect 0.10.1 for the correction"}, "notes": ["Charges from +1 to −1 were calculated, in a supercell of 84 atoms whose images lie 9.6 Å apart. There, at one mean-value k-point, away from Γ, VASP relaxed eleven defect structures with PBEsol, and then, with r²SCAN, the best at each charge that the defect held. A relaxation stops, often at its first step in the second functional, once it is predicted to gain under 4 meV more in the first or 8 meV in the second, and that gain is counted. One that runs out of steps may have up to 50 meV left. The size correction (after Kumagai and Oba) uses a static permittivity of 26 to 40 by axis. Of two sites it is on the one that is lowest at a charge of +1, by 0.88 eV in PBEsol. Its other charges were started only there, and on another site its levels may differ.", "Only the nearest neighbours are listed, so longer bonds may be left out.", "In such a compound of Ti, HSE06's gap may be too wide as well as too narrow, and the levels' depths err with it.", "The remaining notes are on the crystal's structure and ground state.", "In a wide-gap oxide of Ti, V, Nb, Ta, Mo or W, the gap in r²SCAN is typically 0 to 15% below the measured edge of absorption, by our tests."], "caution": "Some of these results are doubtful; see the notes after them.", "values": {"host_band_gap_eV": 4.25, "stable_charges": null, "transition_levels": [{"charges": "+1/0", "above_valence_band_eV": null, "below_conduction_band_eV": null}]}, "structure": {"cell": {"a": 17.025, "b": 5.744, "c": 7.66, "beta": 111.09}, "sites": [["La", "4i", 0.1057, 0, 0.6947], ["La", "4i", 0.2114, 0, 0.3042], ["Ti", "4g", 0, 0.2412, 0], ["Ti", "4i", 0.4187, 0, 0.5523], ["Si", "4i", 0.3382, 0, 0.0208], ["O", "4h", 0, 0.2783, 0.5], ["O", "4i", 0.0242, 0, 0.1779], ["O", "4i", 0.2451, 0, 0.8695], ["O", "4i", 0.3463, 0, 0.2368], ["O", "4i", 0.4726, 0, 0.814], ["O", "8j", 0.1169, 0.2576, 0.0126], ["O", "8j", 0.1605, 0.2604, 0.4819]], "relaxed_in": "r²SCAN", "starting_structure": "a measured one from the Crystallography Open Database"}, "ground_state": {"method": "r²SCAN", "program": "our DFT code", "energy_above_hull_meV_per_atom": 0, "magnetic_order": "none"}, "notes_on_the_results": {"notes": ["VASP then ran HSE06 on two of the defect's structures and on the perfect cell, with the atoms held. Those are the states that were stable in r²SCAN or might become so, with any other spin that lay lowest in PBEsol but that neither of the two could hold, and the hybrid hasn't tested any other charge. The valence-band top is the perfect cell's highest level, moved by r²SCAN's step from its k-point to the true top, and the gap of 4.3 eV is HSE06's by our DFT code.", "The study in r²SCAN has these doubts. An electron traps itself beside it by 0.71 eV, and in the perfect crystal by 0.62 eV, so the defect hardly binds it, and the energy and levels at a charge of 0 aren't counted. The hybrid ran only on its structures, so a level beside a charge of 0 isn't settled here either.", "As the Fermi level rises through the gap, the defect's charge seems to go from +1 to 0. (+1/0) isn't settled, and came out 3.71 eV above the valence-band top and 0.55 eV below the conduction-band bottom. No negative state was found to be stable in the gap (but no starting structure put a second electron into the first one's distortion).", "Counting from the valence-band top, the study from r²SCAN's energies, in the same gap, has (+1/0) at 3.54 eV. That study's energy at a charge of 0 isn't plain r²SCAN's, whose self-interaction tends to spread a carrier. The trapped electron's energy is taken from its orbital, as calculated in the same structure without that carrier. Not all of that study's levels are settled.", "At a charge of +1, it has 6 O at 1.92 to 2.27 Å, where Ti had 6 O at 1.88 to 2.28 Å. At a charge of 0, with one unpaired electron and 88% of the atoms' spin on two Ti, it has 6 O at 1.90 to 2.30 Å, where Ti had 6 O at 1.88 to 2.28 Å.", "With self-interaction taken out, the study in r²SCAN traps an electron 0.71 eV from the conduction-band bottom, at a charge of 0. Methods can differ by half an eV or more on such a carrier, even on one structure.", "Where Nb has a partly filled d or f shell, its levels are less sure, since its structures and spins come from semilocal functionals, and a hybrid too can misplace such a shell. At a charge of −1 the extra electrons spread widely from each of the search's usual starting structures that settled in PBEsol, whose conduction band lies too low. So four distorted starting structures were relaxed again at a k-point where that band lies 0.10 eV higher. None gave a settled structure with those electrons localised in the gap. A DX centre isn't ruled out."], "on_the_method": {"known_error": "Twenty donors' levels were 0.13 eV from measured ones on average, but the eight deeper than 0.1 eV were 0.3 off and the worst 1.2."}}, "run_times": {"this_property": ["Our DFT code, r²SCAN single point (28 atoms, 36 k-points): 7 s on 16 vCPUs (AMD EPYC).", "Our DFT code, HSE06 single point with band energies (28 atoms, 16 k-points, bands at 2 k-points): 2.2 min on 16 vCPUs (AMD EPYC).", "Our DFT code, r²SCAN single point with band energies (28 atoms, 60 k-points, bands at 4 k-points): 20 s on 4 vCPUs (AMD EPYC 9R45).", "Our DFT code, r²SCAN DFPT Γ-point phonons, permittivity and Born charges with their ground state (28 atoms, 36 k-points, further k-points of its own for the field's response): 93 s on 16 vCPUs (AMD EPYC).", "pydefect, finite-size charge corrections, 18 runs: 2 to 4 s each on 4 vCPUs, summing to 43 s.", "Its runs, timed or not, include those on the perfect crystal, and the semilocal search for the defect's structures."]}}